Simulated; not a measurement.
{"formula": "Ba3Au2In4", "space_group": "C2/m", "property": "surface energy and work function", "of": {"face": "(2 0 -1)", "termination": "half a plane of Ba, with Au at 0.42 Å beneath it as cut"}, "method": {"name": "r²SCAN on a slab", "program": "dft"}, "notes": ["The cut leaves half of one plane on each side, and a face that ends in a whole plane can have very different values.", "The cut breaks 12.8 Ba–Au (3.48 to 3.50 Å), 12.8 Ba–In (3.40 to 3.79 Å) and 4.3 Au–In (2.99 Å) bonds per nm², for the two new faces together.", "The slab is bare and stoichiometric. A learned potential (PET-OMat) chose its cut and starting positions, from which r²SCAN relaxed it.", "The values leave out spin–orbit coupling."], "caution": "Some of these results are doubtful; see the notes after them.", "values": {"surface_energy_J_per_m2": null, "work_function_eV": null}, "structure": {"cell": {"a": 12.435, "b": 4.909, "c": 9.842, "beta": 111.12}, "sites": [["Ba", "2a", 0, 0, 0], ["Ba", "4i", 0.3137, 0, 0.3625], ["Au", "4i", 0.4017, 0, 0.7329], ["In", "4i", 0.0122, 0, 0.3509], ["In", "4i", 0.2525, 0, 0.9129]], "relaxed_in": "r²SCAN", "starting_structure": "a calculated one from the Alexandria database", "slab": {"atoms": 54, "thickness_A": 17.9, "surface_cell": {"a": 9.82, "b": 9.87, "gamma": 75.6}}}, "ground_state": {"method": "r²SCAN", "program": "dft", "energy_above_hull_meV_per_atom": 36, "magnetic_order": "none"}, "notes_on_the_results": {"notes": ["More than 3.5 Å below the face, neighbouring atoms move 0.9 Å against each other as the slab relaxes, so it may no longer be a piece of this crystal. So its figures are unreliable, and none is given as a value."], "on_the_method": {"known_error": "None applies, since it gives no value."}}, "run_times": {"this_property": ["The learned potential PET-OMat, first guess at the structure, which DFT may not use (9 atoms): 10 s on 4 vCPUs (AMD EPYC).", "The learned potential PET-OMat, screening and relaxations of candidate slabs, 3 runs (at most 112 atoms): from 83 s (1 face) to 4.5 min (15 faces) on 16 vCPUs (AMD EPYC), summing to 7.8 min.", "r²SCAN relaxation in a fixed cell, 7 runs (cell with vacuum): from 47 s (18 atoms, 64 k-points, 8 steps) to 6.5 min (54 atoms, 16 k-points, 11 steps) on 16 vCPUs, summing to 21 min.", "r²SCAN single point, 12 runs: from 42 s (18 atoms, 121 k-points, cell with vacuum) to 3.1 min (54 atoms, 36 k-points, cell with vacuum) on 16 vCPUs, summing to 18 min.", "Together these used 13 vCPU-hours.", "These runs were for 7 cuts of its faces together."]}}